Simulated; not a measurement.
{"material": "In on InP(001)", "family": "semiconductors under one contact", "design": {"semiconductor": "InP", "face": "(001)", "contact": "In"}, "name": "In on InP(001)", "semiconductor": "InP", "semiconductor_face": "(001)", "contact": "In", "contact_structure": "body-centred tetragonal", "contact_space_group": "I4/mmm", "spin": "none, so any magnetic order is left out", "terminating_element": null, "segregated_element": null, "method": "Periodic cells of alternating semiconductor and contact, each with two interfaces and its own orientation of the contact, which takes the strain. The learned potential PET-MAD chose each cell's endings and arrangement. Our DFT code then relaxed all but the semiconductor's middle in r²SCAN (PAW, 480 eV). A barrier joins r²SCAN's Fermi level to the bulk's HSE06 band edges through the electrostatic potential in that middle, with spin–orbit coupling in the valence edge. It and the interface energy are means of the cell's two interfaces. The interface energy is against the bulk semiconductor and the strained contact, whose strain energy is the learned potential's, at the chemical potentials given, which are in the middle of any range that is left free, and against the pure element for any added atoms. That with no reservoir has each cell at the potentials that favour it least, of those that the two crystals allow. A relaxation has settled once its forces are under 0.12 eV/Å and the next step promises under 0.03 eV, or once they are under 0.35 eV/Å and two steps have gained under 0.03 eV.", "check_against_measurements": {"summary": "The calculated electron barriers were compared with 84 published values, for cleanly laid metals and a few silicides on 16 semiconductors, and their difference between two semiconductors under one contact was 0.42 eV off (root mean square), or 0.38 eV without two partly finished cases. Diamond, SiC, GaN and ZnO were then set aside, as their barriers had been 0.6 to 1.2 eV off in separate checks of changing the contact, and on the other eleven it was 0.30 eV off, against 0.58 eV for predicting none, with barriers that were 0.16 eV too low on average, and nearly 0.4 eV on ZnS, ZnTe and CdTe. The difference between two contacts on one III–V crystal was worse than predicting none, and so was that between two nitrides or other such compounds on Si or Ge. On Ge, counting a later comparison, six of the seven contacts that were calculated under 0.35 eV measure 0.49 to 0.60. The ordered alloys, InAs, GaSb, AlSb, AlP, BP, BAs, BeTe, CdSe, the polar faces of CdS, compound contacts on any of these but Si and Ge, hole barriers, interface energies and the effect of changing the face are unchecked.", "properties": {"electron barrier": {"bar": "missed, with an error in a change of 0.42 eV, against a bar of 0.40 and 1.50 for predicting no change, once two partly finished cases are counted", "least_change_taken_as_resolved": "0.45 eV"}}, "failed": {"a barrier's change between two contacts on one III–V crystal": "an error in a change of 0.22 eV, against a bar of 0.40 and 0.17 for predicting no change", "a barrier's change between two nitrides or other such compounds on Si or Ge": "an error in a change of 0.36 eV, against a bar of 0.40 and 0.26 for predicting no change"}}, "notes": ["every interface is clean and at 0 K; the search lets the outer 3 to 4 Å of each crystal mix, which for a reactive metal can take up most or all of the contact, as that may be only 11 Å thick", "the search is short and can miss the lowest arrangement, and the barriers have no image lowering or band bending", "the k-mesh is shifted to leave out the zone's centre, so states at a band's very edge aren't sampled; a negative barrier means that the Fermi level lies in the band, and its size is rough", "VASP supplied the band edges' small steps from the k-mesh to the true extrema, and the spin–orbit shift"], "caution": "Some of these results are doubtful; see the notes after them.", "electron_barrier_eV": 0.41, "hole_barrier_eV": 0.92, "hse06_band_gap_eV": 1.34, "interface_energy_J_per_m2": 0.39, "interface_energy_with_no_reservoir_J_per_m2": 0.39, "values_are": "means over the cells", "cells_without_a_result": 0, "barrier_standard_error_eV": 0.07, "barrier_standard_error_is": "from the 0.14 eV by which such a contact's cells usually scatter", "chemical_potentials_against_the_elements_eV": {"In": 0.0, "P": -0.76}, "cells": [{"contact_face": "(101)", "contact_strains_percent": [6.8, 1.3], "area_angstrom2": 52.3, "formula": "In50P21", "electron_barrier_eV": 0.45, "hole_barrier_eV": 0.88, "interface_energy_J_per_m2": 0.35, "k_mesh": [6, 4, 1], "largest_force_eV_per_angstrom": 0.103, "relaxation_settled": true, "thickest_mixed_layer_angstrom": 0.0, "contact_atoms": 28, "contact_atoms_over_3.6_angstrom_from_the_semiconductors": 20, "structure_from_the_learned_potential": {"lattice_angstrom": [[4.174, 4.174, 0.0], [-8.349, 4.174, 0.0], [0.754, 0.061, 36.364]], "species": ["In", "In", "In", "In", "In", "In", "In", "In", "In", "In", "In", "P", "P", "P", "In", "In", "In", "P", "P", "P", "In", "In", "In", "P", "P", "P", "In", "In", "In", "P", "P", "P", "In", "In", "In", "P", "P", "P", "In", "In", "In", "P", "P", "P", "In", "In", "In", "P", "P", "P", "In", "In", "In", "In", "In", "In", "In", "In", "In", "In", "In", "In", "In", "In", "In", "In", "In", "In", "In", "In", "In"], "cartesian_positions_angstrom": [[-6.338, 2.772, -14.608], [-2.034, 0.641, -14.217], [-0.817, 3.806, -13.996], [-3.762, 4.388, -14.008], [1.891, 1.734, -14.65], [0.112, 1.54, -12.248], [-4.197, 2.016, -12.334], [-4.304, 6.93, -12.429], [-2.067, 2.084, -10.39], [-2.197, 6.27, -10.43], [2.188, 2.066, -10.311], [-2.1, 4.184, -8.906], [2.08, 4.179, -8.858], [-6.238, 4.144, -8.852], [-4.157, 4.16, -7.374], [4.178, 4.182, -7.38], [-0.018, 4.18, -7.396], [-4.171, 6.258, -5.912], [-0.002, 2.095, -5.91], [-4.173, 2.079, -5.902], [-2.087, 2.087, -4.428], [-2.087, 6.262, -4.428], [-6.262, 6.262, -4.428], [-2.087, 4.174, -2.952], [-6.262, 4.174, -2.952], [2.087, 4.174, -2.952], [4.174, 4.174, -1.476], [0.0, 4.174, -1.476], [-4.174, 4.174, -1.476], [0.0, 2.087, 0.0], [-4.174, 2.087, 0.0], [-4.174, 6.262, 0.0], [-2.087, 6.262, 1.476], [2.087, 2.087, 1.476], [-2.087, 2.087, 1.476], [-6.262, 4.174, 2.952], [2.087, 4.174, 2.952], [-2.087, 4.174, 2.952], [0.0, 4.174, 4.428], [-4.174, 4.174, 4.428], [0.0, 0.0, 4.428], [-4.18, 2.089, 5.909], [-4.169, 6.262, 5.903], [-0.003, 2.083, 5.911], [2.095, 2.078, 7.376], [-2.097, 2.083, 7.387], [-2.09, 6.282, 7.392], [2.108, 4.153, 8.866], [-2.092, 4.188, 8.856], [-6.275, 4.193, 8.901], [0.001, 4.06, 10.331], [-4.182, 8.401, 10.438], [-4.174, 4.173, 10.376], [-0.709, 2.163, 12.406], [-3.654, 2.018, 12.23], [-4.074, 6.252, 12.377], [-1.73, 7.037, 14.075], [-6.496, 5.818, 13.977], [-2.816, 4.065, 14.344], [3.464, 4.225, 14.629], [0.293, 4.302, 14.518], [-3.575, 6.494, 16.666], [-4.554, 3.391, 16.853], [-2.124, 1.294, 17.014], [1.285, 1.97, 16.909], [-1.067, 4.292, 17.23], [-3.136, 4.95, 19.407], [0.523, 5.733, 19.725], [3.015, 3.39, 19.177], [-6.475, 4.14, 19.156], [-0.366, 2.411, 19.676]]}, "structure_relaxed_in_r2scan": {"lattice_angstrom": [[4.174, 4.174, 0.0], [-8.349, 4.174, 0.0], [1.263, -0.1, 36.252]], "species": ["In", "In", "In", "In", "In", "In", "In", "In", "In", "In", "In", "P", "P", "P", "In", "In", "In", "P", "P", "P", "In", "In", "In", "P", "P", "P", "In", "In", "In", "P", "P", "P", "In", "In", "In", "P", "P", "P", "In", "In", "In", "P", "P", "P", "In", "In", "In", "P", "P", "P", "In", "In", "In", "In", "In", "In", "In", "In", "In", "In", "In", "In", "In", "In", "In", "In", "In", "In", "In", "In", "In"], "cartesian_positions_angstrom": [[-6.832, 2.724, -14.811], [-2.029, 0.412, -14.131], [-1.076, 3.912, -14.065], [-4.074, 4.24, -14.081], [1.678, 1.667, -14.894], [0.092, 1.634, -12.347], [-4.096, 1.913, -12.367], [-4.226, 6.899, -12.372], [-2.076, 2.078, -10.348], [-2.103, 6.293, -10.424], [2.118, 2.099, -10.351], [-2.048, 4.199, -8.899], [2.133, 4.174, -8.837], [-6.198, 4.178, -8.864], [-4.124, 4.175, -7.38], [4.23, 4.178, -7.372], [0.024, 4.183, -7.382], [-4.162, 6.261, -5.9], [0.005, 2.095, -5.904], [-4.168, 2.091, -5.9], [-2.087, 2.087, -4.428], [-2.087, 6.262, -4.428], [-6.262, 6.262, -4.428], [-2.087, 4.174, -2.952], [-6.262, 4.174, -2.952], [2.087, 4.174, -2.952], [4.174, 4.174, -1.476], [0.0, 4.174, -1.476], [-4.174, 4.174, -1.476], [0.0, 2.087, 0.0], [-4.174, 2.087, 0.0], [-4.174, 6.262, 0.0], [-2.087, 6.262, 1.476], [2.087, 2.087, 1.476], [-2.087, 2.087, 1.476], [-6.262, 4.174, 2.952], [2.087, 4.174, 2.952], [-2.087, 4.174, 2.952], [0.0, 4.174, 4.428], [-4.174, 4.174, 4.428], [0.0, 0.0, 4.428], [-4.172, 2.089, 5.907], [-4.186, 6.262, 5.903], [-0.012, 2.083, 5.905], [2.072, 2.085, 7.382], [-2.09, 2.071, 7.402], [-2.093, 6.268, 7.371], [2.062, 4.151, 8.891], [-2.094, 4.187, 8.855], [-6.3, 4.174, 8.88], [-0.031, 4.208, 10.413], [-4.203, 8.329, 10.422], [-4.199, 4.186, 10.336], [-0.624, 2.106, 12.405], [-3.618, 2.164, 12.362], [-4.003, 6.192, 12.416], [-1.788, 6.973, 14.243], [-6.45, 5.714, 13.936], [-2.735, 4.011, 14.566], [3.368, 4.266, 14.624], [0.315, 4.202, 14.538], [-3.817, 6.453, 16.528], [-4.691, 3.562, 16.988], [-2.129, 1.756, 16.761], [1.061, 1.833, 16.81], [-0.677, 4.49, 17.436], [-2.997, 4.987, 19.269], [0.842, 5.924, 19.748], [2.686, 3.431, 18.872], [-6.782, 3.966, 19.097], [-0.309, 2.298, 19.673]]}}, {"contact_face": "(101)", "contact_strains_percent": [6.9, -3.6], "area_angstrom2": 69.7, "formula": "In76P36", "electron_barrier_eV": 0.43, "hole_barrier_eV": 0.91, "interface_energy_J_per_m2": 0.4, "k_mesh": [4, 4, 1], "largest_force_eV_per_angstrom": 0.051, "relaxation_settled": true, "thickest_mixed_layer_angstrom": 0.0, "contact_atoms": 36, "contact_atoms_over_3.6_angstrom_from_the_semiconductors": 28, "structure_from_the_learned_potential": {"lattice_angstrom": [[-8.349, 0.0, 0.0], [-4.174, -8.349, 0.0], [-4.427, -2.12, 42.913]], "species": ["In", "In", "In", "In", "In", "In", "In", "In", "In", "In", "In", "In", "In", "In", "In", "P", "P", "P", "P", "In", "In", "In", "In", "P", "P", "P", "P", "In", "In", "In", "In", "P", "P", "P", "P", "In", "In", "In", "In", "P", "P", "P", "P", "In", "In", "In", "In", "P", "P", "P", "P", "In", "In", "In", "In", "P", "P", "P", "P", "In", "In", "In", "In", "P", "P", "P", "P", "In", "In", "In", "In", "P", "P", "P", "P", "In", "In", "In", "In", "P", "P", "P", "P", "In", "In", "In", "In", "In", "In", "In", "In", "In", "In", "In", "In", "In", "In", "In", "In", "In", "In", "In", "In", "In", "In", "In", "In", "In", "In", "In", "In", "In"], "cartesian_positions_angstrom": [[-5.884, -6.749, -17.882], [-11.244, -5.956, -17.769], [-8.579, -8.465, -17.453], [-8.258, -4.425, -17.554], [-4.911, -3.32, -17.446], [-7.569, -1.108, -17.401], [-2.072, -2.127, -16.946], [-6.258, -4.937, -15.316], [-10.47, -7.639, -15.291], [-6.251, -8.007, -15.203], [-10.408, -4.574, -15.215], [-12.466, -8.322, -13.314], [-8.266, -4.247, -13.321], [-4.223, -4.222, -13.352], [-8.418, -8.279, -13.325], [-8.324, -2.105, -11.888], [-4.202, -2.088, -11.908], [-4.173, -6.261, -11.771], [-8.345, -6.265, -11.737], [-2.095, -2.093, -10.406], [-6.257, -2.093, -10.355], [-10.443, -6.25, -10.292], [-6.251, -6.276, -10.29], [-2.091, -4.143, -8.863], [-2.081, -0.04, -8.868], [-6.263, -0.015, -8.86], [-6.256, -4.166, -8.854], [-0.0, -0.013, -7.379], [-4.172, -0.006, -7.386], [-8.352, -4.168, -7.384], [-4.173, -4.163, -7.374], [-4.173, -6.263, -5.916], [-8.348, -6.263, -5.915], [-8.348, -2.092, -5.899], [-4.174, -2.082, -5.899], [-6.262, -2.087, -4.428], [-2.087, -2.087, -4.428], [-6.262, -6.262, -4.428], [-10.436, -6.262, -4.428], [-10.436, -8.349, -2.952], [-6.262, -8.349, -2.952], [-6.262, -4.174, -2.952], [-2.087, -4.174, -2.952], [-4.174, -4.174, -1.476], [-8.349, -4.174, -1.476], [0.0, 0.0, -1.476], [-4.174, 0.0, -1.476], [-4.174, -2.087, 0.0], [-8.349, -2.087, 0.0], [-4.174, -6.262, 0.0], [-8.349, -6.262, 0.0], [-10.436, -6.262, 1.476], [-6.262, -6.262, 1.476], [-6.262, -2.087, 1.476], [-2.087, -2.087, 1.476], [-2.087, -4.174, 2.952], [-6.262, -4.174, 2.952], [-10.436, -8.349, 2.952], [-6.262, -8.349, 2.952], [-4.174, 0.0, 4.428], [0.0, 0.0, 4.428], [-4.174, -4.174, 4.428], [-8.349, -4.174, 4.428], [-8.35, -6.263, 5.908], [-4.174, -6.264, 5.907], [-4.175, -2.086, 5.908], [-8.349, -2.086, 5.902], [-2.085, -2.086, 7.377], [-6.268, -2.077, 7.378], [-10.438, -6.264, 7.384], [-6.263, -6.263, 7.38], [-6.257, -4.168, 8.85], [-2.093, -4.173, 8.857], [-2.094, -0.004, 8.863], [-6.263, -0.001, 8.875], [-8.347, -4.176, 10.317], [-4.186, -8.334, 10.346], [-4.18, -4.145, 10.33], [-4.175, -0.024, 10.352], [-8.361, -2.095, 11.798], [-8.326, -6.273, 11.805], [-4.2, -6.218, 11.816], [-4.161, -2.094, 11.888], [-10.427, -6.234, 13.259], [-6.29, -2.151, 13.327], [-2.054, -2.18, 13.38], [-6.274, -6.241, 13.363], [-6.8, 0.043, 15.164], [-1.492, -0.001, 15.229], [-6.962, -4.16, 15.321], [-10.098, -4.282, 15.334], [-5.889, -1.947, 17.295], [-9.51, -6.754, 17.397], [-6.574, -6.145, 17.51], [-4.015, -4.454, 17.177], [-3.037, -1.092, 17.507], [-8.808, -2.96, 17.65], [-12.405, -8.001, 17.841], [-2.203, -2.258, 20.268], [-5.186, -3.556, 19.994], [-5.827, -7.159, 20.331], [-8.152, -4.72, 20.032], [-4.64, 0.005, 20.152], [-11.179, -5.692, 19.886], [-7.489, -1.304, 20.33], [-10.26, -4.016, 22.82], [-4.917, -5.157, 22.728], [-1.132, -0.472, 22.929], [-7.909, -6.298, 22.687], [-4.26, -1.771, 22.756], [-10.877, -7.347, 22.491], [-7.193, -3.032, 22.928]]}, "structure_relaxed_in_r2scan": {"lattice_angstrom": [[-8.349, 0.0, 0.0], [-4.174, -8.349, 0.0], [-4.394, -2.152, 42.87]], "species": ["In", "In", "In", "In", "In", "In", "In", "In", "In", "In", "In", "In", "In", "In", "In", "P", "P", "P", "P", "In", "In", "In", "In", "P", "P", "P", "P", "In", "In", "In", "In", "P", "P", "P", "P", "In", "In", "In", "In", "P", "P", "P", "P", "In", "In", "In", "In", "P", "P", "P", "P", "In", "In", "In", "In", "P", "P", "P", "P", "In", "In", "In", "In", "P", "P", "P", "P", "In", "In", "In", "In", "P", "P", "P", "P", "In", "In", "In", "In", "P", "P", "P", "P", "In", "In", "In", "In", "In", "In", "In", "In", "In", "In", "In", "In", "In", "In", "In", "In", "In", "In", "In", "In", "In", "In", "In", "In", "In", "In", "In", "In", "In"], "cartesian_positions_angstrom": [[-5.91, -6.713, -17.931], [-11.27, -5.959, -17.778], [-8.559, -8.457, -17.486], [-8.294, -4.501, -17.615], [-4.887, -3.278, -17.501], [-7.513, -1.165, -17.429], [-2.018, -2.132, -16.984], [-6.258, -4.896, -15.394], [-10.482, -7.662, -15.342], [-6.227, -8.04, -15.285], [-10.432, -4.559, -15.272], [-12.49, -8.311, -13.299], [-8.3, -4.244, -13.333], [-4.198, -4.235, -13.338], [-8.398, -8.278, -13.327], [-8.325, -2.106, -11.882], [-4.204, -2.088, -11.899], [-4.179, -6.263, -11.746], [-8.34, -6.26, -11.734], [-2.096, -2.095, -10.402], [-6.258, -2.092, -10.354], [-10.437, -6.253, -10.284], [-6.257, -6.277, -10.274], [-2.089, -4.143, -8.858], [-2.086, -0.044, -8.857], [-6.262, -0.018, -8.852], [-6.259, -4.161, -8.847], [-0.001, -0.016, -7.38], [-4.173, -0.014, -7.381], [-8.35, -4.164, -7.381], [-4.172, -4.165, -7.376], [-4.174, -6.265, -5.913], [-8.349, -6.263, -5.915], [-8.348, -2.09, -5.893], [-4.175, -2.088, -5.893], [-6.262, -2.087, -4.428], [-2.087, -2.087, -4.428], [-6.262, -6.262, -4.428], [-10.436, -6.262, -4.428], [-10.436, -8.349, -2.952], [-6.262, -8.349, -2.952], [-6.262, -4.174, -2.952], [-2.087, -4.174, -2.952], [-4.174, -4.174, -1.476], [-8.349, -4.174, -1.476], [0.0, 0.0, -1.476], [-4.174, 0.0, -1.476], [-4.174, -2.087, 0.0], [-8.349, -2.087, 0.0], [-4.174, -6.262, 0.0], [-8.349, -6.262, 0.0], [-10.436, -6.262, 1.476], [-6.262, -6.262, 1.476], [-6.262, -2.087, 1.476], [-2.087, -2.087, 1.476], [-2.087, -4.174, 2.952], [-6.262, -4.174, 2.952], [-10.436, -8.349, 2.952], [-6.262, -8.349, 2.952], [-4.174, 0.0, 4.428], [0.0, 0.0, 4.428], [-4.174, -4.174, 4.428], [-8.349, -4.174, 4.428], [-8.352, -6.261, 5.909], [-4.177, -6.264, 5.909], [-4.181, -2.086, 5.908], [-8.354, -2.086, 5.903], [-2.09, -2.085, 7.382], [-6.272, -2.079, 7.385], [-10.44, -6.264, 7.391], [-6.265, -6.261, 7.389], [-6.264, -4.166, 8.86], [-2.094, -4.171, 8.86], [-2.101, -0.002, 8.866], [-6.274, -0.0, 8.877], [-8.353, -4.177, 10.336], [-4.194, -8.336, 10.354], [-4.179, -4.146, 10.342], [-4.183, -0.026, 10.357], [-8.356, -2.088, 11.816], [-8.349, -6.279, 11.82], [-4.225, -6.223, 11.828], [-4.162, -2.092, 11.898], [-10.458, -6.208, 13.273], [-6.281, -2.168, 13.358], [-2.053, -2.184, 13.39], [-6.298, -6.23, 13.388], [-6.76, 0.036, 15.204], [-1.434, 0.006, 15.274], [-7.016, -4.167, 15.366], [-10.135, -4.268, 15.393], [-5.872, -1.949, 17.34], [-9.441, -6.7, 17.37], [-6.531, -6.214, 17.495], [-4.06, -4.508, 17.184], [-3.047, -1.072, 17.531], [-8.811, -2.814, 17.639], [-12.328, -7.932, 17.909], [-2.208, -2.237, 20.259], [-5.14, -3.615, 19.97], [-5.833, -7.159, 20.344], [-8.119, -4.747, 19.92], [-4.664, -0.033, 20.239], [-11.11, -5.642, 19.827], [-7.446, -1.374, 20.33], [-10.231, -3.978, 22.755], [-4.929, -5.159, 22.674], [-1.153, -0.477, 22.908], [-7.963, -6.304, 22.62], [-4.238, -1.83, 22.754], [-10.948, -7.269, 22.44], [-7.162, -3.079, 22.926]]}}, {"contact_face": "(001)", "contact_strains_percent": [1.8, 1.8], "area_angstrom2": 87.1, "formula": "In84P35", "electron_barrier_eV": 0.39, "hole_barrier_eV": 0.94, "interface_energy_J_per_m2": 0.41, "k_mesh": [4, 4, 1], "largest_force_eV_per_angstrom": 0.048, "relaxation_settled": true, "thickest_mixed_layer_angstrom": 0.0, "contact_atoms": 45, "contact_atoms_over_3.6_angstrom_from_the_semiconductors": 31, "structure_from_the_learned_potential": {"lattice_angstrom": [[4.174, 8.349, 0.0], [-8.349, 4.174, 0.0], [2.8, -0.846, 36.413]], "species": ["In", "In", "In", "In", "In", "In", "In", "In", "In", "In", "In", "In", "In", "In", "In", "In", "In", "In", "In", "P", "P", "P", "P", "P", "In", "In", "In", "In", "In", "P", "P", "P", "P", "P", "In", "In", "In", "In", "In", "P", "P", "P", "P", "P", "In", "In", "In", "In", "In", "P", "P", "P", "P", "P", "In", "In", "In", "In", "In", "P", "P", "P", "P", "P", "In", "In", "In", "In", "In", "P", "P", "P", "P", "P", "In", "In", "In", "In", "In", "P", "P", "P", "P", "P", "In", "In", "In", "In", "In", "In", "In", "In", "In", "In", "In", "In", "In", "In", "In", "In", "In", "In", "In", "In", "In", "In", "In", "In", "In", "In", "In", "In", "In", "In", "In", "In", "In", "In", "In"], "cartesian_positions_angstrom": [[-5.264, 5.443, -14.617], [-3.018, 2.71, -14.692], [-1.966, 9.825, -14.595], [-2.25, 6.746, -14.38], [-5.593, 8.634, -14.788], [-7.993, 4.028, -14.432], [1.52, 7.76, -14.659], [-0.311, 4.348, -14.406], [-4.282, 10.193, -12.461], [0.042, 2.1, -12.637], [0.083, 6.463, -12.325], [0.066, 9.461, -12.272], [-4.326, 7.183, -12.186], [-4.137, 4.126, -11.976], [-6.502, 6.295, -10.371], [-1.886, 2.053, -10.443], [-2.192, 10.41, -10.454], [-2.042, 6.257, -10.401], [2.13, 6.252, -10.323], [-6.282, 4.165, -8.927], [-2.064, 4.147, -8.909], [2.118, 8.361, -8.863], [-6.282, 8.346, -8.83], [-2.094, 8.35, -8.875], [0.004, 8.364, -7.399], [-4.177, 4.167, -7.434], [-4.17, 8.333, -7.374], [0.015, -0.008, -7.37], [-0.018, 4.188, -7.356], [-4.174, 2.099, -5.92], [-4.173, 6.236, -5.918], [-4.172, 10.425, -5.904], [0.002, 2.085, -5.903], [-0.002, 6.283, -5.905], [2.087, 6.262, -4.428], [-2.087, 2.087, -4.428], [-2.087, 6.262, -4.428], [-2.087, 10.436, -4.428], [-6.262, 6.262, -4.428], [2.087, 8.349, -2.952], [-2.087, 4.174, -2.952], [-2.087, 8.349, -2.952], [-6.262, 4.174, -2.952], [2.087, 4.174, -2.952], [-4.174, 8.349, -1.476], [0.0, 0.0, -1.476], [0.0, 4.174, -1.476], [0.0, 8.349, -1.476], [-4.174, 4.174, -1.476], [-4.174, 10.436, 0.0], [0.0, 2.087, 0.0], [0.0, 6.262, 0.0], [-4.174, 2.087, 0.0], [-4.174, 6.262, 0.0], [-2.087, 6.262, 1.476], [-2.087, 10.436, 1.476], [-6.262, 6.262, 1.476], [2.087, 6.262, 1.476], [-2.087, 2.087, 1.476], [-2.087, 8.349, 2.952], [-6.262, 4.174, 2.952], [2.087, 4.174, 2.952], [2.087, 8.349, 2.952], [-2.087, 4.174, 2.952], [0.0, 4.174, 4.428], [0.0, 8.349, 4.428], [-4.174, 4.174, 4.428], [-4.174, 8.349, 4.428], [0.0, 0.0, 4.428], [-0.027, 6.26, 5.919], [-4.17, 2.087, 5.899], [-4.151, 6.262, 5.921], [-4.202, 10.434, 5.901], [0.022, 2.089, 5.903], [-6.242, 6.265, 7.386], [2.06, 6.263, 7.386], [-2.071, 2.109, 7.358], [-2.088, 6.261, 7.447], [-2.103, 10.414, 7.345], [2.082, 4.177, 8.876], [-6.255, 4.14, 8.829], [2.067, 8.38, 8.842], [-2.087, 4.148, 8.93], [-2.078, 8.382, 8.92], [-0.003, -0.014, 10.296], [-4.191, 8.456, 10.424], [0.02, 4.084, 10.455], [-4.215, 3.868, 10.385], [0.031, 8.629, 10.417], [-2.114, 6.271, 11.867], [-5.141, 6.099, 12.14], [0.904, 6.407, 12.225], [-4.208, 2.106, 12.72], [-4.442, 10.555, 12.397], [0.216, 1.947, 12.397], [-2.325, 10.109, 14.45], [2.52, 7.808, 14.709], [-1.903, 2.487, 14.421], [-6.682, 4.852, 14.769], [-4.744, 8.148, 14.384], [0.564, 4.349, 14.513], [-0.842, 7.307, 14.638], [-3.43, 5.19, 14.588], [-1.473, 4.926, 16.993], [-0.612, 1.722, 17.087], [-5.989, 6.945, 17.056], [-4.585, 3.638, 17.014], [0.322, 9.015, 16.963], [1.619, 5.978, 17.048], [-3.598, 11.167, 17.086], [-2.909, 7.962, 16.952], [-3.735, 5.83, 19.206], [-2.643, 2.673, 19.424], [0.409, 3.894, 19.476], [-6.659, 4.776, 19.475], [-1.693, 9.92, 19.403], [-0.551, 6.99, 19.358], [2.612, 8.009, 19.35], [-4.848, 9.02, 19.39]]}, "structure_relaxed_in_r2scan": {"lattice_angstrom": [[4.174, 8.349, 0.0], [-8.349, 4.174, 0.0], [2.806, -0.915, 36.588]], "species": ["In", "In", "In", "In", "In", "In", "In", "In", "In", "In", "In", "In", "In", "In", "In", "In", "In", "In", "In", "P", "P", "P", "P", "P", "In", "In", "In", "In", "In", "P", "P", "P", "P", "P", "In", "In", "In", "In", "In", "P", "P", "P", "P", "P", "In", "In", "In", "In", "In", "P", "P", "P", "P", "P", "In", "In", "In", "In", "In", "P", "P", "P", "P", "P", "In", "In", "In", "In", "In", "P", "P", "P", "P", "P", "In", "In", "In", "In", "In", "P", "P", "P", "P", "P", "In", "In", "In", "In", "In", "In", "In", "In", "In", "In", "In", "In", "In", "In", "In", "In", "In", "In", "In", "In", "In", "In", "In", "In", "In", "In", "In", "In", "In", "In", "In", "In", "In", "In", "In"], "cartesian_positions_angstrom": [[-5.284, 5.365, -14.631], [-3.087, 2.852, -14.719], [-1.948, 9.954, -14.7], [-2.248, 6.8, -14.575], [-5.562, 8.627, -14.866], [-8.018, 4.046, -14.439], [1.503, 7.898, -14.727], [-0.317, 4.323, -14.524], [-4.283, 10.197, -12.467], [0.063, 2.158, -12.59], [0.062, 6.435, -12.397], [0.061, 9.455, -12.325], [-4.297, 7.187, -12.278], [-4.162, 4.116, -11.958], [-6.388, 6.287, -10.368], [-1.949, 2.035, -10.435], [-2.19, 10.4, -10.435], [-2.059, 6.266, -10.401], [2.104, 6.235, -10.324], [-6.269, 4.159, -8.908], [-2.074, 4.143, -8.91], [2.111, 8.343, -8.855], [-6.277, 8.337, -8.815], [-2.091, 8.345, -8.863], [0.002, 8.36, -7.388], [-4.17, 4.162, -7.418], [-4.165, 8.328, -7.364], [0.017, -0.014, -7.368], [-0.025, 4.184, -7.357], [-4.174, 2.094, -5.909], [-4.173, 6.235, -5.907], [-4.171, 10.424, -5.897], [-0.0, 2.082, -5.9], [-0.002, 6.276, -5.899], [2.087, 6.262, -4.428], [-2.087, 2.087, -4.428], [-2.087, 6.262, -4.428], [-2.087, 10.436, -4.428], [-6.262, 6.262, -4.428], [2.087, 8.349, -2.952], [-2.087, 4.174, -2.952], [-2.087, 8.349, -2.952], [-6.262, 4.174, -2.952], [2.087, 4.174, -2.952], [-4.174, 8.349, -1.476], [0.0, 0.0, -1.476], [0.0, 4.174, -1.476], [0.0, 8.349, -1.476], [-4.174, 4.174, -1.476], [-4.174, 10.436, 0.0], [0.0, 2.087, 0.0], [0.0, 6.262, 0.0], [-4.174, 2.087, 0.0], [-4.174, 6.262, 0.0], [-2.087, 6.262, 1.476], [-2.087, 10.436, 1.476], [-6.262, 6.262, 1.476], [2.087, 6.262, 1.476], [-2.087, 2.087, 1.476], [-2.087, 8.349, 2.952], [-6.262, 4.174, 2.952], [2.087, 4.174, 2.952], [2.087, 8.349, 2.952], [-2.087, 4.174, 2.952], [0.0, 4.174, 4.428], [0.0, 8.349, 4.428], [-4.174, 4.174, 4.428], [-4.174, 8.349, 4.428], [0.0, 0.0, 4.428], [-0.026, 6.261, 5.906], [-4.173, 2.086, 5.893], [-4.162, 6.262, 5.909], [-4.202, 10.432, 5.892], [0.017, 2.09, 5.896], [-6.247, 6.272, 7.382], [2.058, 6.258, 7.374], [-2.074, 2.107, 7.353], [-2.096, 6.266, 7.421], [-2.106, 10.412, 7.337], [2.08, 4.183, 8.871], [-6.269, 4.142, 8.811], [2.068, 8.368, 8.827], [-2.088, 4.158, 8.9], [-2.088, 8.373, 8.896], [-0.01, 0.009, 10.296], [-4.191, 8.461, 10.422], [0.016, 4.133, 10.433], [-4.217, 3.991, 10.362], [0.024, 8.482, 10.4], [-2.151, 6.241, 11.861], [-5.215, 6.162, 12.116], [0.888, 6.38, 12.335], [-4.259, 2.089, 12.593], [-4.385, 10.573, 12.459], [0.151, 1.975, 12.398], [-2.24, 10.073, 14.539], [2.438, 7.702, 14.786], [-1.988, 2.368, 14.438], [-6.575, 4.853, 14.725], [-4.658, 8.106, 14.447], [0.58, 4.232, 14.665], [-0.938, 7.196, 14.649], [-3.393, 5.088, 14.522], [-1.476, 5.015, 17.035], [-0.594, 1.664, 17.037], [-6.034, 6.943, 17.098], [-4.556, 3.695, 17.066], [0.168, 9.042, 16.88], [1.587, 6.016, 17.195], [-3.537, 11.229, 17.143], [-3.013, 7.942, 17.11], [-3.658, 5.748, 19.356], [-2.423, 2.756, 19.378], [0.501, 3.968, 19.47], [-6.617, 4.963, 19.621], [-1.689, 10.062, 19.492], [-0.566, 7.147, 19.364], [2.687, 8.102, 19.393], [-4.755, 9.084, 19.52]]}}, {"contact_face": "(110)", "contact_strains_percent": [1.8, -6.7], "area_angstrom2": 87.1, "formula": "In84P35", "electron_barrier_eV": 0.39, "hole_barrier_eV": 0.95, "interface_energy_J_per_m2": 0.4, "k_mesh": [4, 4, 1], "largest_force_eV_per_angstrom": 0.078, "relaxation_settled": true, "thickest_mixed_layer_angstrom": 0.0, "contact_atoms": 48, "contact_atoms_over_3.6_angstrom_from_the_semiconductors": 34, "structure_from_the_learned_potential": {"lattice_angstrom": [[4.174, 8.349, 0.0], [-8.349, 4.174, 0.0], [3.425, -1.723, 36.393]], "species": ["In", "In", "In", "In", "In", "In", "In", "In", "In", "In", "In", "In", "In", "In", "In", "In", "In", "In", "In", "P", "P", "P", "P", "P", "In", "In", "In", "In", "In", "P", "P", "P", "P", "P", "In", "In", "In", "In", "In", "P", "P", "P", "P", "P", "In", "In", "In", "In", "In", "P", "P", "P", "P", "P", "In", "In", "In", "In", "In", "P", "P", "P", "P", "P", "In", "In", "In", "In", "In", "P", "P", "P", "P", "P", "In", "In", "In", "In", "In", "P", "P", "P", "P", "P", "In", "In", "In", "In", "In", "In", "In", "In", "In", "In", "In", "In", "In", "In", "In", "In", "In", "In", "In", "In", "In", "In", "In", "In", "In", "In", "In", "In", "In", "In", "In", "In", "In", "In", "In"], "cartesian_positions_angstrom": [[-3.974, 3.762, -14.869], [-2.529, 10.299, -14.465], [-0.266, 0.458, -14.854], [0.788, 8.616, -14.474], [-5.914, 6.463, -14.454], [-2.308, 7.095, -14.459], [2.26, 5.464, -14.489], [-0.88, 3.991, -14.418], [0.002, 6.298, -12.604], [-4.045, 5.328, -12.228], [0.015, 2.052, -12.344], [-4.204, 8.394, -12.238], [-0.036, 10.535, -12.355], [-4.326, 11.46, -12.202], [-1.918, 6.235, -10.394], [-2.124, 10.45, -10.411], [-6.248, 6.228, -10.404], [1.899, 6.269, -10.385], [-2.109, 2.087, -10.39], [-2.086, 8.348, -8.916], [2.088, 4.163, -8.91], [-6.265, 4.167, -8.846], [-2.053, 4.161, -8.86], [2.061, 8.358, -8.866], [-0.018, 8.362, -7.378], [-4.158, 4.179, -7.383], [-4.173, 8.349, -7.41], [-0.016, -0.005, -7.38], [0.019, 4.16, -7.373], [-4.173, 2.093, -5.904], [-4.172, 6.271, -5.914], [-4.174, 10.423, -5.914], [0.0, 2.077, -5.902], [0.001, 6.26, -5.914], [2.087, 6.262, -4.428], [-2.087, 2.087, -4.428], [-2.087, 6.262, -4.428], [-2.087, 10.436, -4.428], [-6.262, 6.262, -4.428], [2.087, 8.349, -2.952], [-2.087, 4.174, -2.952], [-2.087, 8.349, -2.952], [-6.262, 4.174, -2.952], [2.087, 4.174, -2.952], [-4.174, 8.349, -1.476], [0.0, 0.0, -1.476], [0.0, 4.174, -1.476], [0.0, 8.349, -1.476], [-4.174, 4.174, -1.476], [-4.174, 10.436, 0.0], [0.0, 2.087, 0.0], [0.0, 6.262, 0.0], [-4.174, 2.087, 0.0], [-4.174, 6.262, 0.0], [-2.087, 6.262, 1.476], [-2.087, 10.436, 1.476], [-6.262, 6.262, 1.476], [2.087, 6.262, 1.476], [-2.087, 2.087, 1.476], [-2.087, 8.349, 2.952], [-6.262, 4.174, 2.952], [2.087, 4.174, 2.952], [2.087, 8.349, 2.952], [-2.087, 4.174, 2.952], [0.0, 4.174, 4.428], [0.0, 8.349, 4.428], [-4.174, 4.174, 4.428], [-4.174, 8.349, 4.428], [0.0, 0.0, 4.428], [-0.017, 6.261, 5.913], [-4.177, 2.086, 5.906], [-4.162, 6.262, 5.915], [-4.179, 10.433, 5.905], [0.01, 2.088, 5.905], [-6.252, 6.257, 7.384], [2.075, 6.262, 7.373], [-2.082, 2.104, 7.368], [-2.091, 6.27, 7.423], [-2.093, 10.422, 7.378], [2.092, 4.174, 8.863], [-6.255, 4.157, 8.863], [2.074, 8.364, 8.842], [-2.082, 8.366, 8.925], [-2.109, 4.166, 8.904], [4.159, 8.303, 10.324], [-4.193, 8.412, 10.434], [0.002, 4.118, 10.396], [-4.205, 4.006, 10.429], [0.035, 8.508, 10.416], [-2.204, 6.22, 11.95], [-5.245, 6.203, 12.28], [0.007, 10.428, 12.582], [0.888, 6.32, 12.252], [-4.383, 10.507, 12.428], [0.112, 2.004, 12.342], [2.422, 7.677, 14.676], [-1.975, 2.4, 14.448], [-6.911, 4.641, 14.648], [-2.155, 9.997, 14.427], [0.582, 4.224, 14.486], [-4.659, 8.213, 14.584], [-0.914, 7.145, 14.67], [-3.589, 5.057, 14.631], [1.574, 5.817, 17.028], [-0.661, 1.316, 17.058], [0.279, 8.873, 16.931], [-2.886, 7.318, 17.092], [-1.464, 4.474, 16.955], [-4.769, 3.509, 17.056], [-3.658, 10.614, 17.018], [-6.015, 6.62, 16.922], [2.317, 7.864, 19.343], [0.629, 3.59, 19.233], [-2.788, 2.68, 19.437], [-1.702, 9.346, 19.274], [-0.747, 6.413, 19.577], [-4.128, 5.757, 19.45], [-7.016, 4.355, 19.398], [-4.86, 8.99, 19.591]]}, "structure_relaxed_in_r2scan": {"lattice_angstrom": [[4.174, 8.349, 0.0], [-8.349, 4.174, 0.0], [3.515, -2.032, 36.667]], "species": ["In", "In", "In", "In", "In", "In", "In", "In", "In", "In", "In", "In", "In", "In", "In", "In", "In", "In", "In", "P", "P", "P", "P", "P", "In", "In", "In", "In", "In", "P", "P", "P", "P", "P", "In", "In", "In", "In", "In", "P", "P", "P", "P", "P", "In", "In", "In", "In", "In", "P", "P", "P", "P", "P", "In", "In", "In", "In", "In", "P", "P", "P", "P", "P", "In", "In", "In", "In", "In", "P", "P", "P", "P", "P", "In", "In", "In", "In", "In", "P", "P", "P", "P", "P", "In", "In", "In", "In", "In", "In", "In", "In", "In", "In", "In", "In", "In", "In", "In", "In", "In", "In", "In", "In", "In", "In", "In", "In", "In", "In", "In", "In", "In", "In", "In", "In", "In", "In", "In"], "cartesian_positions_angstrom": [[-4.22, 3.92, -15.02], [-2.358, 10.132, -14.454], [-0.202, 0.316, -14.948], [0.783, 8.614, -14.473], [-6.162, 6.758, -14.559], [-2.22, 7.037, -14.471], [2.222, 5.76, -14.66], [-1.175, 3.915, -14.306], [-0.005, 6.176, -12.532], [-4.069, 5.384, -12.334], [0.088, 2.004, -12.366], [-4.392, 8.388, -12.504], [0.014, 10.592, -12.403], [-4.259, 11.43, -12.25], [-2.016, 6.181, -10.38], [-2.138, 10.473, -10.411], [-6.171, 6.225, -10.365], [1.971, 6.318, -10.394], [-2.06, 2.099, -10.383], [-2.092, 8.339, -8.944], [2.111, 4.191, -8.918], [-6.245, 4.164, -8.82], [-2.059, 4.142, -8.82], [2.069, 8.375, -8.848], [-0.031, 8.36, -7.393], [-4.159, 4.172, -7.352], [-4.16, 8.354, -7.413], [-0.006, -0.006, -7.372], [0.042, 4.164, -7.377], [-4.179, 2.08, -5.893], [-4.17, 6.279, -5.907], [-4.174, 10.425, -5.906], [0.007, 2.084, -5.898], [0.001, 6.266, -5.914], [2.087, 6.262, -4.428], [-2.087, 2.087, -4.428], [-2.087, 6.262, -4.428], [-2.087, 10.436, -4.428], [-6.262, 6.262, -4.428], [2.087, 8.349, -2.952], [-2.087, 4.174, -2.952], [-2.087, 8.349, -2.952], [-6.262, 4.174, -2.952], [2.087, 4.174, -2.952], [-4.174, 8.349, -1.476], [0.0, 0.0, -1.476], [0.0, 4.174, -1.476], [0.0, 8.349, -1.476], [-4.174, 4.174, -1.476], [-4.174, 10.436, 0.0], [0.0, 2.087, 0.0], [0.0, 6.262, 0.0], [-4.174, 2.087, 0.0], [-4.174, 6.262, 0.0], [-2.087, 6.262, 1.476], [-2.087, 10.436, 1.476], [-6.262, 6.262, 1.476], [2.087, 6.262, 1.476], [-2.087, 2.087, 1.476], [-2.087, 8.349, 2.952], [-6.262, 4.174, 2.952], [2.087, 4.174, 2.952], [2.087, 8.349, 2.952], [-2.087, 4.174, 2.952], [0.0, 4.174, 4.428], [0.0, 8.349, 4.428], [-4.174, 4.174, 4.428], [-4.174, 8.349, 4.428], [0.0, 0.0, 4.428], [-0.025, 6.264, 5.906], [-4.202, 2.088, 5.905], [-4.18, 6.264, 5.904], [-4.193, 10.434, 5.898], [-0.003, 2.091, 5.894], [-6.268, 6.263, 7.376], [2.066, 6.264, 7.37], [-2.097, 2.111, 7.353], [-2.104, 6.277, 7.402], [-2.119, 10.426, 7.388], [2.062, 4.177, 8.855], [-6.302, 4.173, 8.866], [2.076, 8.374, 8.825], [-2.118, 8.357, 8.924], [-2.126, 4.18, 8.88], [4.131, 8.382, 10.376], [-4.244, 8.35, 10.441], [-0.016, 4.144, 10.391], [-4.235, 4.1, 10.402], [0.026, 8.463, 10.376], [-2.198, 6.186, 11.912], [-5.301, 6.211, 12.369], [0.078, 10.443, 12.523], [0.887, 6.364, 12.273], [-4.362, 10.486, 12.44], [-0.028, 2.107, 12.449], [2.475, 7.462, 14.784], [-2.048, 2.298, 14.654], [-6.921, 4.572, 14.631], [-2.076, 9.986, 14.411], [0.803, 4.24, 14.581], [-4.41, 8.106, 14.731], [-0.994, 7.046, 14.706], [-3.475, 5.022, 14.604], [1.701, 5.99, 17.331], [-0.441, 1.089, 17.128], [0.256, 9.036, 16.655], [-2.803, 6.896, 17.333], [-1.037, 4.339, 17.046], [-4.675, 3.648, 17.106], [-3.443, 10.42, 17.103], [-5.952, 6.555, 16.922], [1.856, 8.417, 19.305], [0.895, 3.442, 19.45], [-2.693, 3.178, 19.454], [-1.476, 9.049, 19.243], [-0.679, 6.154, 19.873], [-4.57, 5.893, 19.674], [-7.111, 3.981, 19.622], [-4.732, 9.174, 19.688]]}}], "notes_on_the_results": {"notes": ["in cell 4 the thin contact has sheared, changed its structure or lost its order, as most atoms in its middle have left its crystal's sites, and the interface energy includes what that gained", "the learned potential has this contact's own cell up to 4% from r²SCAN's, so its choice of cells, and the strain energy that the interface energy rests on, are less sure"]}, "run_times": ["structure search with the learned potential PET-MAD, 8 runs (71 to 144 atoms): 444 to 895 s each on 16 vCPUs (AMD EPYC).", "r²SCAN relaxation in our DFT code, 4 runs (71 to 119 atoms): 75 to 262 s each on 16 vCPUs (AMD EPYC, Intel Xeon).", "r²SCAN single point in our DFT code (71 atoms): 178 s on 16 vCPUs (AMD EPYC).", "r²SCAN single point in our DFT code, 3 runs (112 to 119 atoms): 131 to 473 s each on 16 vCPUs (AMD EPYC, Intel Xeon)."]}